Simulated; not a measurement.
{"formula": "Sr2Pd3CuGa4", "space_group": "P-4m2", "property": "plasma frequency and Fermi velocity", "method": {"name": "r²SCAN", "program": "The DFT code and BoltzTraP2 26.3.1", "known_error": "In our tests on 28 metals, its plasma frequencies missed the measured ones by 13% in the median and were mostly too high, most of all in the magnets Fe and FeSn, at 1.7 and 2.6 times the measured."}, "notes": ["BoltzTraP2 interpolated the bands from 270 irreducible k-points. The sums over the Fermi surface are at 300 K, without spin–orbit coupling. The plasma frequency is Drude's, unscreened. All electrons are taken to have one mean free path λ, which isn't calculated. Correlations that make electrons heavier are left out."], "values": {"plasma_frequency_eV": 5.1, "rms_fermi_velocity_1e5_m_per_s": 6.49, "resistivity_times_mean_free_path_1e-16_ohm_m2": 12.8, "lowest_plasma_frequency_eV": 4.03, "highest_plasma_frequency_eV": 5.56, "resistivity_times_mean_free_path_along_best_axis_1e-16_ohm_m2": 10.5, "resistivity_times_mean_free_path_along_worst_axis_1e-16_ohm_m2": 23.6}, "structure": {"cell": {"a": 4.428, "c": 10.064}, "sites": [["Sr", "2g", 0, 0.5, 0.2448], ["Pd", "1a", 0, 0, 0], ["Pd", "2g", 0, 0.5, 0.6294], ["Cu", "1b", 0.5, 0.5, 0], ["Ga", "1c", 0.5, 0.5, 0.5], ["Ga", "1d", 0, 0, 0.5], ["Ga", "2g", 0, 0.5, 0.8838]], "relaxed_in": "r²SCAN", "starting_structure": "a calculated one from the Alexandria database"}, "ground_state": {"method": "r²SCAN", "program": "dft", "energy_above_hull_meV_per_atom": 32, "magnetic_order": "none"}, "notes_on_the_results": {"notes": ["The plasma frequency is 5.56 eV in the ab plane and 4.03 along c, with a root mean square of 5.10. On their own k-mesh, these sums have 0.47 states per eV and atom at the Fermi level.", "The resistivity times λ is 10.5 × 10⁻¹⁶ Ω m² in the ab plane and 23.6 along c, with a harmonic mean of 12.8."]}, "run_times": {"this_property": ["r²SCAN single point with band energies (10 atoms, 256 k-points, bands at 50 k-points): 37 s on 4 vCPUs (AMD EPYC).", "r²SCAN single point with band energies, 4 runs (10 atoms, 256 k-points): from 15 s (bands at 115 k-points) to 35 s (bands at 320 k-points) on 16 vCPUs (AMD EPYC), summing to 1.7 min.", "BoltzTraP2, band interpolation and Boltzmann transport, 3 runs (10 atoms): from 5 s (8 bands, 50 irreducible k-points) to 5 s (9 bands, 270 irreducible k-points) on 4 vCPUs (AMD EPYC), summing to 15 s.", "Together these used 31 vCPU-minutes."]}}